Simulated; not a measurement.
{"formula": "LiTaO3", "space_group": "P-1", "property": "refractive index and optical absorption", "method": {"name": "r²SCAN by independent particles, moved to HSE06's gap, without excitons, local fields, phonons or spin–orbit coupling", "program": "dft", "known_error": "In our tests on 54 crystals with direct gaps over 1.2 eV, it missed the refractive index measured below the gap by 3% on average, while Abbe numbers were about a quarter too high, and absorption near the edge was often only half the measured."}, "notes": ["The onsets share the error of HSE06's gap. In our tests on 35 oxides of early transition metals to which it gave over 4 eV, HSE06's gap was always wider than the measured one, mostly an edge of absorption, by 1.0 eV on average.", "Coordinates of k are in the reciprocal axes of the conventional cell.", "The remaining notes are on the crystal's structure and ground state.", "In a wide-gap oxide of Ti, V, Nb, Ta, Mo or W, the gap in r²SCAN is typically 0 to 15% below the measured edge of absorption, by our tests."], "structure": {"cell": {"a": 5.082, "b": 5.159, "c": 5.316, "alpha": 77.25, "beta": 64.97, "gamma": 79.41}, "sites": [["Li", "2i", 0.2043, 0.4563, 0.1637], ["Ta", "2i", 0.3287, 0.0209, 0.8138], ["O", "2i", 0.0268, 0.7714, 0.9433], ["O", "2i", 0.3308, 0.1974, 0.4553], ["O", "2i", 0.4552, 0.7588, 0.1064]], "relaxed_in": "r²SCAN", "starting_structure": "a calculated one from the Alexandria database"}, "values": {"refractive_index_at_long_wavelengths": 1.91, "electronic_permittivity": 3.63, "refractive_index_at_589_nm": 1.94, "refractive_index_at_589_nm_by_polarisation": {"at 24° from b": 1.86, "at 25° from a": 1.97, "at 4° from c": 1.99}, "birefringence_at_long_wavelengths": 0.122, "birefringence_at_589_nm": 0.132, "abbe_number": 39, "onset_of_direct_absorption_at_1_per_μm_eV": 5.98, "onset_above_band_gap_eV": 0.07, "onset_of_direct_absorption_at_10_per_μm_eV": 6.18, "direct_absorption_at_589_nm_per_μm": 0, "efficiency_of_an_ideal_solar_cell_0.5_μm_thick_by_direct_absorption_percent": 0.0}, "measured": ["Measured on LiTaO3 (R3c): electronic permittivity 4.527 (single crystal, along c, 300 K, polarized infrared reflectivity).", "Measured on LiTaO3 (R3c): electronic permittivity 4.75 (single crystal, at 500 nm, along c, square of index near 500 nm, not long-wavelength limit).", "Measured on LiTaO3 (R3c): refractive index 2.18.", "Measured on LiTaO3 (R3c): refractive index 2.18 (single crystal, at 633 nm, listed as n0).", "Measured on LiTaO3 (R3c): refractive index 2.176 (single crystal, n0).", "Measured on LiTaO3 (R3c): size of the birefringence 0.006 (single crystal, at 589 nm)."], "ground_state": {"method": "r²SCAN", "program": "dft", "energy_above_hull_meV_per_atom": 63, "magnetic_order": "none"}, "notes_on_the_results": {"notes": ["Every transition is moved up by 1.13 eV, which makes the least direct gap 5.98 eV, as in HSE06. The band gap in HSE06 is 5.91 eV, and without phonons nothing is absorbed between the two.", "The transition across r²SCAN's least direct gap, at a point near k = (0.25, 0, −0.25), is weak: its Kane energy 2|p|²/m is 0.26 eV, as a mean over polarisations. The first transition at that point whose mean Kane energy is 1 eV or more lies 1.21 eV higher.", "Some polarisation reaches 1 per μm at 5.98 eV, and at 6.09 eV all of them do, a spread of 0.11 eV. The first polarisation lies nearly perpendicular to the ac plane and the last at 7° from a, 88° apart.", "Up to 13 eV, the mean ε₂, smoothed, has peaks of 6.5 at 7.1 eV and 4.7 at 11.3 eV.", "The remaining notes are on the crystal's structure and ground state.", "The crystal lies 63 meV per atom above another structure of this formula, a measured one (COD 2101846) in space group R3c."]}, "run_times": {"this_property": ["HSE06 single point with band energies (10 atoms, 48 k-points, bands at 9 k-points): 16 s on 16 vCPUs (AMD EPYC).", "r²SCAN single point with independent-particle optics, 2 runs (10 atoms, 150 k-points): 19 s (1 k-point for the optics, 29 empty bands) and 3.3 min (39 empty bands) on 4 vCPUs (AMD EPYC).", "Together these used 19 vCPU-minutes."]}}